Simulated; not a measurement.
{"formula": "Ca2NbVO6", "space_group": "P2_1/c", "property": "refractive index and optical absorption", "method": {"name": "r²SCAN+U by independent particles, moved to HSE06's gap, without excitons, local fields, phonons or spin–orbit coupling", "program": "dft", "known_error": "We have no test on magnets, and in our tests on 54 other crystals with direct gaps over 1.2 eV, it missed the refractive index measured below the gap by 3% on average."}, "notes": ["HSE06 can hold up moments and open a false gap in a compound that is really a metal, as many with one d electron or a mixed valence are.", "The onsets share the error of HSE06's gap. In our tests on seven magnetic oxides of Ti or V, HSE06's gap was 0.9 to 2.2 eV wider than the measured one.", "The remaining notes are on the crystal's structure and ground state.", "In our tests on oxides, the gap in r²SCAN with a U missed measured ones by 0.5 eV on average, and was about as often too wide as too narrow.", "r²SCAN+U can choose the wrong magnetic order, or give one to a crystal that really has none."], "caution": "Some of these results are doubtful; see the notes after them.", "structure": {"cell": {"a": 5.44, "b": 5.563, "c": 9.417, "beta": 125.25}, "sites": [["Ca", "4e", 0.2631, 0.048, 0.751], ["Nb", "2a", 0, 0, 0], ["V", "2d", 0.5, 0, 0.5], ["O", "4e", 0.1634, 0.0255, 0.2507], ["O", "4e", 0.2477, 0.7129, 0.0479], ["O", "4e", 0.3393, 0.2073, 0.0446]], "relaxed_in": "r²SCAN+U (U = 1 eV on V)", "starting_structure": "a calculated one from the Alexandria database"}, "values": {"refractive_index_at_long_wavelengths": 2.21, "electronic_permittivity": 4.9, "refractive_index_at_589_nm": 2.34, "refractive_index_at_589_nm_by_polarisation": {"at 23° from a": 2.29, "at 25° from b": 2.36, "at 48° from c": 2.38}, "birefringence_at_long_wavelengths": 0.049, "birefringence_at_589_nm": 0.087, "abbe_number": null, "onset_of_direct_absorption_at_1_per_μm_eV": 2.65, "onset_above_band_gap_eV": 0.34, "onset_of_direct_absorption_at_10_per_μm_eV": 2.77, "direct_absorption_at_589_nm_per_μm": 0, "efficiency_of_an_ideal_solar_cell_0.5_μm_thick_by_direct_absorption_percent": 8.1}, "ground_state": {"method": "r²SCAN+U", "program": "dft", "energy_above_hull_meV_per_atom": 0, "magnetic_order": "antiferromagnetic"}, "notes_on_the_results": {"notes": ["Every transition is moved up by 1.25 eV, which makes the least direct gap 2.43 eV, as in HSE06. The band gap in HSE06 is 2.30 eV, and without phonons nothing is absorbed between the two.", "The transition across r²SCAN+U's least direct gap is forbidden or nearly so: its Kane energy 2|p|²/m is under 0.01 eV. No transition at that point up to 3.0 eV higher has a mean Kane energy of 1 eV.", "Some polarisation reaches 1 per μm at 2.63 eV, but from 3.10 to 3.31 eV none does, and only at 3.41 eV do they all. The first polarisation lies at 45° from b and the last at 23° from a, 75° apart. In between, the strongest absorption falls back to 0.36 per μm, at 3.15 eV.", "Up to 9 eV, the mean ε₂, smoothed, has peaks of 1.9 at 2.9 eV, 4.4 at 3.8 eV and 7.0 at 6.5 eV.", "The mean index rises by 0.1915 from 656 to 486 nm, for an Abbe number of 7.0, which doesn't count, since the crystal absorbs at or near those wavelengths.", "Sunlight (AM1.5G) offers 8.9 mA/cm² above the band gap of 2.30 eV, of which a film 500 nm thick on a mirror, with no reflection at its front, absorbs 4.4 by direct transitions. With only the radiative loss of a perfect absorber with that gap, a film's efficiency would be 8.1%. That is as uncertain as the absorption near the edge.", "The shift exceeds the gap that it corrects, so the strength of the absorption near the edge is uncertain. Where that absorption is strong, the index is uncertain too, even at long wavelengths. In a magnet one shift for all transitions is crude, and those within an ion's own shell, which colour many such crystals, are missing.", "A weaker band lies below the main absorption, and the onset at 1 per μm may be either's."]}, "run_times": {"this_property": ["HSE06 single point with band energies (40 atoms, 16 k-points, bands at 1 k-point, spin-polarised): 89 s on 32 vCPUs (AMD EPYC).", "r²SCAN+U single point with independent-particle optics, 2 runs (40 atoms, 96 k-points, spin-polarised): 2.7 min (1 k-point for the optics, 130 empty bands) and 3.0 h (186 empty bands) on 16 vCPUs (AMD EPYC).", "Together these used 50 vCPU-hours."]}}